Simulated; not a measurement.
{"formula": "SnOF2", "space_group": "Pca2_1", "property": "band gap under pressure", "method": {"name": "r²SCAN+rVV10, from cells of slightly less and more volume with the shape and atoms relaxed, at 0 K", "program": "dft", "known_error": "In our tests of r²SCAN on nine mostly stiff crystals without moments, the gap's dE/d ln V was on average 1.0 eV from the measured one and its dE/dP 7 meV per GPa, though a soft crystal's error per GPa can be many times that."}, "notes": ["Its molecules, chains or layers are only weakly bound to one another, so the modulus, and any slope per GPa, is rough.", "The slopes leave out spin–orbit coupling, which can change them.", "The remaining notes are on the crystal's structure and ground state.", "The gap of a halide in r²SCAN+rVV10 is typically 25 to 35% too narrow, by our tests."], "caution": "Some of these results are doubtful; see the notes after them.", "values": {"gap_slope_with_pressure_meV_per_GPa": null, "gap_slope_with_log_volume_eV": null, "least_direct_gap_slope_with_log_volume_eV": null, "hydrostatic_bulk_modulus_GPa": 56.4}, "structure": {"cell": {"a": 5.159, "b": 7.509, "c": 5.164}, "sites": [["Sn", "4a", 0.0125, 0.1674, 0], ["O", "4a", 0.1461, 0.0628, 0.3478], ["F", "4a", 0.1701, 0.3881, 0.0748], ["F", "4a", 0.1811, 0.7407, 0.1782]], "relaxed_in": "r²SCAN+rVV10", "starting_structure": "a calculated one from the Open Quantum Materials Database"}, "ground_state": {"method": "r²SCAN+rVV10", "program": "dft", "energy_above_hull_meV_per_atom": 90, "band_gap_eV": 2.99, "band_gap_with_spin_orbit_eV": 3.0, "magnetic_order": "none"}, "notes_on_the_results": {"notes": ["With 2% less and more volume (steps of 0.02 in ln V), and the shape and atoms relaxed, the pressure changes by +1.30 and −0.96 GPa, which is a bulk modulus of 56.4 GPa. Each 1% of volume changes a by 0.19%, b by 0.62% and c by 0.18%.", "The r²SCAN+rVV10 gap changes by +41 meV when squeezed and by −32 meV when stretched. Those make no single slope. The squeezed side alone gives a dE/d ln V of −2.05 eV and the stretched side −1.58, and neither counts as a result.", "The least direct gap changes by +42 meV when squeezed and by −32 meV when stretched. Those make no single slope. The squeezed side alone gives a dE/d ln V of −2.08 eV and the stretched side −1.59, and neither counts as a result.", "In this method a strain lowers the structure's energy, so it is mechanically unstable, and these results are for it with its symmetry kept."]}, "run_times": {"this_property": ["r²SCAN+rVV10 relaxation in a fixed cell, 8 runs (16 atoms, 200 k-points): from 14 s (1 step) to 28 s (6 steps) on 16 vCPUs, summing to 2.9 min.", "r²SCAN+rVV10 single point with band energies, 3 runs (16 atoms, 75 k-points): from 9 s to 9 s (both of those: bands at 42 k-points) on 16 vCPUs (AMD EPYC), summing to 27 s.", "Together these used 53 vCPU-minutes."]}}